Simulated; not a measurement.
{"material": "amorphous SiO₂/largely crystalline HfO₂ with an oxide layer of 75% Sc and 25% P", "family": "dipole layers between amorphous silica and largely crystalline hafnia", "design": {"dopant": "P", "codopant": "Sc", "share": 75}, "added_cations_1e14_per_cm2": {"P": 1.81, "Sc": 5.44}, "method": "Learned potentials made this structure. NEP89 quenched the two films, and PET-MAD relaxed them, and then, with every mass set to 25 u, melted the middle of the stack at 5000 K, held it at 3200 K for 4.5 ps, cooled it to 1400 K in 9 ps and then to 100 K, and relaxed it. r²SCAN at 500 eV (PAW, Γ point, dipole correction) then relaxed it for up to 12 steps, towards 0.12 eV/Å. Atoms tagged 0 stayed where the potentials put them, and those tagged 2 moved as one body. The undoped stacks' and crystalline oxides' values were calculated beforehand in the DFT code, with the same PAW files. A threshold shift is the vacuum step of a blank, which is the same stack with a layer of HfO₂, less this stack's. In trials with P alone, no chain of bonds joined the silica to the hafnia in 3 of 16 cells. The shift of such a cell is that of two separate faces with the oxide between them, and not of a bonded gate stack.", "check_against_measurements": "This method missed its check: for six elements, differences between mean shifts were 0.32 V off, where 0.25 was allowed and predicting no change gives 0.44. That supports a large change's direction, and not its size. The other quantities are unchecked. No measured shift was compared for P. Measured with Sc alone, in other stacks: −0.05 V for a whole film of its oxide, with fixed charge taken out (Adachi et al., ECS Transactions 11(4), 157, 2007).", "limits": "There is no silicon channel, gate metal or fixed charge, and the layer was put at the interface by hand. The potentials have no explicit long-range electrostatics. PET-MAD's energies favour large dipoles more than r²SCAN's do, so it probably exaggerates differences between layers. The slab's free faces can set its gap. The melt's height is fixed by an assumed volume for each oxide, which the added thickness mostly repeats.", "note": "This is one small glass. Its step scatters from glass to glass by 0.6 to 1.2 V, depending on the layer, so only the mean of many is a prediction. A state's shares are as the DFT code divides it among the atoms, and another division would give other shares.", "zero_of_the_shifts": "The blank only adds HfO₂ to HfO₂, which should shift nothing, yet its vacuum step lies 0.26 ± 0.05 V from that of the stack with no layer, for an unknown cause. So the zero of these shifts is unsure by about that much, and those from the blank were mostly more negative than the measured ones. This layer's mean shift is negative from the blank and positive from the stack with no layer, so the calculation doesn't show which way it moves a threshold.", "threshold_shift_of_all_cells_V": {"mean": -0.219, "standard_error": 0.077, "cells": 128, "mean_from_the_stack_with_no_layer": 0.046}, "r2SCAN": {"vacuum_step_hafnia_less_silica_eV": -1.122, "slab_gap_eV": 4.071, "highest_filled_state_shares": {"Si": 0.0, "O": 0.96, "Hf": 0.04, "Sc": 0.0, "P": 0.0}, "lowest_empty_state_shares": {"Si": 0.01, "O": 0.37, "Hf": 0.53, "Sc": 0.09, "P": 0.0}, "threshold_shift_V": -0.274, "largest_force_left_eV_per_angstrom": 0.07, "dopants": {"P": {"effective_coordination_number": 3.98, "oxygen_bond_angstrom": 1.537, "share_of_its_oxygens_on_Si": 0.25, "share_of_its_oxygens_on_Hf": 0.12}, "Sc": {"effective_coordination_number": 4.65, "oxygen_bond_angstrom": 2.074, "share_of_its_oxygens_on_Si": 0.27, "share_of_its_oxygens_on_Hf": 0.5}}, "Si_O_Si_bridges": 42, "oxygens_on_one_Si": 12, "O_O_bonds": 0}, "structure_from_the_learned_potentials": {"cell_angstrom": [10.5, 10.5, 29.0], "elements": "Si O O Si O O O O O O O O O O Si O O O O Si O Si O Si O O O Si O O Si O Si Si O O O O O Si O O Si Si Si Si Si O O O O O O Si Si O O O Si Si Si Si O O O O O O Si Si O O O O Hf O O Hf Hf O O Hf O O O O O Hf Hf O O Hf Hf O O Hf O O O O O Hf O O O Hf Hf Hf O O Hf O O O Hf O O O O O O O O Hf O Hf Hf Hf Hf O O O O O O O O Hf Hf Hf Hf O O O O Sc O Sc Sc Sc P O O O O Sc O P O O Sc O O O O O", "tags": "1001111100110100100000001010110110011001000101000001100100111100111110012212212222211111122211212111212122211212122211221122112121112212122211111111111111111111111111", "positions_angstrom": [[5.772, 5.068, 9.862], [6.033, 1.217, 6.303], [3.886, 8.082, 8.619], [3.132, 3.564, 10.835], [9.614, 5.614, 16.946], [1.611, 7.467, 9.81], [10.054, 0.658, 9.723], [6.946, 3.908, 10.11], [4.447, 2.524, 8.03], [1.002, 2.716, 5.266], [3.155, 8.345, 18.299], [6.084, 1.452, 10.956], [8.086, 0.843, 7.989], [2.659, 5.227, 13.499], [3.244, 1.565, 8.56], [6.092, 9.52, 7.835], [2.115, 4.8, 10.604], [9.304, 9.105, 8.038], [6.905, 5.936, 6.032], [1.547, 9.244, 5.87], [5.449, 5.414, 8.282], [9.769, 4.477, 8.499], [0.288, 3.91, 7.399], [2.596, 6.413, 5.993], [1.143, 7.495, 17.029], [10.462, 9.365, 5.591], [7.815, 9.922, 10.227], [6.982, 0.121, 7.006], [7.126, 5.132, 14.426], [4.525, 4.239, 10.442], [2.14, 1.703, 5.881], [8.491, 2.053, 11.394], [2.907, 3.628, 13.801], [4.805, 9.402, 8.806], [7.857, 9.764, 5.937], [9.369, 3.139, 9.274], [0.809, 6.464, 12.125], [8.753, 5.523, 7.809], [1.642, 5.239, 5.395], [1.108, 9.326, 14.179], [5.622, 3.816, 6.131], [9.032, 7.354, 5.974], [8.516, 5.862, 6.245], [0.582, 6.024, 16.545], [4.952, 2.414, 6.479], [9.838, 2.123, 10.434], [9.152, 8.893, 6.403], [4.192, 6.049, 5.974], [2.104, 0.169, 5.329], [2.278, 7.878, 5.288], [9.487, 4.816, 5.384], [2.836, 2.203, 9.976], [0.455, 2.493, 11.496], [5.515, 5.344, 6.646], [2.284, 7.912, 8.37], [5.258, 9.505, 10.331], [2.138, 6.531, 7.548], [2.01, 1.713, 7.517], [8.854, 10.336, 9.024], [1.526, 6.362, 13.587], [1.103, 6.059, 10.532], [7.038, 2.747, 11.222], [3.814, 0.082, 8.397], [1.738, 9.137, 7.474], [10.368, 5.482, 9.672], [2.058, 7.92, 13.992], [6.14, 6.36, 10.75], [5.633, 10.368, 20.095], [6.451, 10.369, 11.029], [0.465, 4.179, 5.809], [3.65, 2.209, 5.532], [6.391, 9.702, 12.479], [7.288, 10.066, 23.667], [2.041, 3.055, 23.684], [8.044, 7.437, 19.786], [2.041, 10.06, 23.672], [4.484, 6.552, 23.734], [1.072, 8.359, 19.068], [5.913, 3.055, 22.193], [9.728, 3.059, 23.73], [7.288, 3.062, 23.661], [0.668, 10.06, 22.201], [9.73, 6.562, 23.724], [10.106, 1.15, 15.243], [6.015, 6.524, 20.024], [1.477, 4.867, 17.489], [3.533, 6.287, 16.052], [4.39, 1.614, 19.768], [10.47, 1.219, 19.258], [2.04, 6.562, 23.683], [4.484, 3.05, 23.728], [0.67, 3.061, 22.21], [2.12, 4.73, 19.642], [8.323, 5.527, 19.31], [10.053, 4.81, 21.915], [5.053, 1.883, 16.121], [2.077, 8.308, 21.721], [0.706, 10.038, 20.165], [1.055, 6.511, 19.962], [5.069, 8.401, 16.495], [7.325, 8.309, 21.716], [3.516, 4.437, 16.852], [10.051, 8.311, 21.909], [10.34, 2.392, 17.456], [2.08, 4.812, 21.728], [8.583, 8.31, 23.298], [3.332, 1.302, 23.306], [6.829, 10.495, 18.45], [3.759, 5.555, 18.764], [7.326, 4.818, 21.712], [3.054, 8.206, 16.244], [4.484, 10.052, 23.731], [2.995, 2.355, 16.731], [9.73, 10.06, 23.724], [8.58, 1.31, 23.295], [7.324, 1.311, 21.709], [7.908, 3.381, 17.84], [6.119, 6.034, 17.424], [10.052, 1.313, 21.911], [4.797, 1.303, 21.909], [6.841, 8.49, 18.568], [8.852, 3.219, 14.169], [4.802, 4.806, 21.918], [3.332, 8.302, 23.306], [8.605, 0.702, 18.943], [4.994, 7.335, 18.445], [8.58, 4.81, 23.298], [6.542, 4.493, 18.786], [5.914, 10.056, 22.198], [0.4, 3.256, 19.914], [6.977, 0.649, 16.516], [4.687, 0.458, 14.86], [2.076, 1.315, 21.721], [4.8, 8.304, 21.916], [7.945, 7.892, 15.532], [7.29, 6.561, 23.677], [1.081, 0.167, 17.903], [0.671, 6.561, 22.206], [5.919, 6.556, 22.203], [3.336, 4.803, 23.311], [1.298, 1.348, 16.322], [4.969, 0.968, 17.986], [9.616, 8.187, 18.958], [3.003, 2.96, 19.46], [5.645, 7.705, 13.948], [6.347, 6.682, 15.507], [10.205, 8.589, 14.659], [6.571, 7.621, 12.216], [8.547, 1.991, 16.195], [0.113, 1.825, 13.346], [8.681, 8.565, 14.344], [8.145, 9.984, 14.283], [8.428, 7.754, 13.065], [0.877, 10.439, 13.091], [3.287, 3.027, 12.359], [9.635, 4.256, 18.343], [1.947, 9.9, 15.482], [7.391, 3.679, 14.094], [0.708, 5.906, 14.925], [4.099, 3.636, 14.928], [6.093, 9.669, 14.621], [5.778, 2.989, 20.027], [1.623, 2.764, 14.375], [5.234, 3.634, 17.404], [6.736, 2.755, 15.153], [6.722, 3.394, 12.71]]}, "structure_after_r2SCAN": {"cell_angstrom": [10.5, 10.5, 29.0], "elements": "Si O O Si O O O O O O O O O O Si O O O O Si O Si O Si O O O Si O O Si O Si Si O O O O O Si O O Si Si Si Si Si O O O O O O Si Si O O O Si Si Si Si O O O O O O Si Si O O O O Hf O O Hf Hf O O Hf O O O O O Hf Hf O O Hf Hf O O Hf O O O O O Hf O O O Hf Hf Hf O O Hf O O O Hf O O O O O O O O Hf O Hf Hf Hf Hf O O O O O O O O Hf Hf Hf Hf O O O O Sc O Sc Sc Sc P O O O O Sc O P O O Sc O O O O O", "tags": "1001111100110100100000001010110110011001000101000001100100111100111110012212212222211111122211212111212122211212122211221122112121112212122211111111111111111111111111", "positions_angstrom": [[5.78, 5.075, 9.845], [6.033, 1.217, 6.303], [3.886, 8.082, 8.619], [3.15, 3.568, 10.783], [9.592, 5.625, 16.799], [1.595, 7.48, 9.795], [10.066, 0.651, 9.7], [7.008, 3.975, 10.058], [4.447, 2.524, 8.03], [1.002, 2.716, 5.266], [3.145, 8.343, 18.127], [6.082, 1.5, 10.757], [8.086, 0.843, 7.989], [2.661, 5.224, 13.382], [3.244, 1.565, 8.56], [6.092, 9.52, 7.835], [2.178, 4.834, 10.524], [9.304, 9.105, 8.038], [6.905, 5.936, 6.032], [1.547, 9.244, 5.87], [5.449, 5.414, 8.282], [9.769, 4.477, 8.499], [0.288, 3.91, 7.399], [2.596, 6.413, 5.993], [1.145, 7.488, 16.859], [10.462, 9.365, 5.591], [7.814, 9.924, 10.216], [6.982, 0.121, 7.006], [7.084, 5.101, 14.318], [4.58, 4.175, 10.421], [2.14, 1.703, 5.881], [8.484, 2.039, 11.336], [2.884, 3.629, 13.706], [4.805, 9.402, 8.806], [7.857, 9.764, 5.937], [9.344, 3.123, 9.223], [0.769, 6.435, 12.054], [8.753, 5.523, 7.809], [1.642, 5.239, 5.395], [1.078, 9.308, 14.028], [5.622, 3.816, 6.131], [9.032, 7.354, 5.974], [8.516, 5.862, 6.245], [0.563, 6.023, 16.405], [4.952, 2.414, 6.479], [9.834, 2.124, 10.38], [9.152, 8.893, 6.403], [4.192, 6.049, 5.974], [2.104, 0.169, 5.329], [2.278, 7.878, 5.288], [9.487, 4.816, 5.384], [2.812, 2.205, 9.955], [0.449, 2.544, 11.418], [5.515, 5.344, 6.646], [2.284, 7.912, 8.37], [5.291, 9.47, 10.331], [2.138, 6.531, 7.548], [2.01, 1.713, 7.517], [8.857, 10.333, 9.018], [1.52, 6.348, 13.486], [1.116, 6.053, 10.486], [7.048, 2.767, 11.12], [3.814, 0.082, 8.397], [1.738, 9.137, 7.474], [10.373, 5.457, 9.665], [2.055, 7.907, 13.861], [6.081, 6.387, 10.708], [5.631, 10.325, 19.92], [6.451, 10.437, 10.983], [0.465, 4.179, 5.809], [3.65, 2.209, 5.532], [6.364, 9.87, 12.462], [7.304, 10.04, 23.48], [2.056, 3.029, 23.497], [8.056, 7.411, 19.595], [2.057, 10.034, 23.485], [4.5, 6.526, 23.546], [1.071, 8.347, 18.888], [5.929, 3.029, 22.006], [9.744, 3.033, 23.543], [7.304, 3.036, 23.474], [0.684, 10.034, 22.014], [9.746, 6.536, 23.537], [10.091, 1.128, 15.112], [6.014, 6.494, 19.847], [1.454, 4.864, 17.329], [3.538, 6.289, 15.908], [4.366, 1.591, 19.61], [10.448, 1.199, 19.083], [2.056, 6.536, 23.496], [4.5, 3.024, 23.541], [0.686, 3.036, 22.022], [2.104, 4.718, 19.475], [8.317, 5.504, 19.126], [10.069, 4.784, 21.728], [5.004, 1.872, 15.983], [2.092, 8.282, 21.534], [0.67, 10.012, 19.987], [1.049, 6.5, 19.79], [5.072, 8.396, 16.348], [7.341, 8.284, 21.529], [3.505, 4.433, 16.725], [10.067, 8.285, 21.722], [10.337, 2.374, 17.301], [2.096, 4.786, 21.541], [8.599, 8.284, 23.111], [3.348, 1.277, 23.119], [6.802, 10.449, 18.27], [3.739, 5.555, 18.609], [7.342, 4.792, 21.525], [3.058, 8.209, 16.069], [4.499, 10.026, 23.544], [2.979, 2.343, 16.589], [9.745, 10.034, 23.537], [8.595, 1.284, 23.108], [7.339, 1.285, 21.522], [7.898, 3.352, 17.661], [6.088, 6.011, 17.25], [10.068, 1.287, 21.724], [4.813, 1.277, 21.722], [6.847, 8.455, 18.387], [8.824, 3.206, 14.062], [4.818, 4.78, 21.731], [3.348, 8.276, 23.119], [8.593, 0.656, 18.711], [4.983, 7.317, 18.28], [8.596, 4.784, 23.111], [6.531, 4.47, 18.61], [5.93, 10.03, 22.011], [0.397, 3.226, 19.747], [6.922, 0.584, 16.331], [4.605, 0.402, 14.793], [2.092, 1.289, 21.534], [4.816, 8.278, 21.728], [7.906, 7.89, 15.348], [7.306, 6.535, 23.49], [1.098, 0.161, 17.758], [0.687, 6.535, 22.019], [5.935, 6.53, 22.016], [3.351, 4.777, 23.124], [1.289, 1.336, 16.177], [4.954, 0.947, 17.841], [9.615, 8.16, 18.759], [3.018, 2.968, 19.251], [5.604, 7.76, 13.801], [6.291, 6.682, 15.331], [10.184, 8.528, 14.456], [6.474, 7.766, 12.058], [8.519, 1.927, 16.061], [0.077, 1.821, 13.241], [8.65, 8.582, 14.176], [8.18, 10.02, 14.188], [8.346, 7.834, 12.871], [0.844, 10.435, 12.951], [3.283, 3.001, 12.292], [9.625, 4.24, 18.168], [1.895, 9.885, 15.34], [7.36, 3.656, 13.99], [0.692, 5.876, 14.794], [4.084, 3.631, 14.813], [6.104, 9.703, 14.584], [5.77, 2.966, 19.854], [1.593, 2.774, 14.27], [5.215, 3.614, 17.264], [6.709, 2.71, 15.028], [6.689, 3.356, 12.614]]}, "run_times": ["melt and quench of 2 cells with the learned potential PET-MAD, 64 runs (166 atoms): 2,189 to 5,757 s each on 4 vCPUs (AMD EPYC, Intel Xeon).", "r²SCAN relaxation, 128 runs (166 atoms): 149 to 872 s each on 16 vCPUs (AMD EPYC, Intel Xeon).", "HSE06 single point, 4 runs (166 atoms): 520 to 951 s each on 16 vCPUs (AMD EPYC, Intel Xeon)."]}